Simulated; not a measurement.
{"formula": "WFeB4", "space_group": "P-6m2", "property": "electric field gradients and quadrupole couplings", "method": {"name": "r²SCAN", "program": "dft", "known_error": "In our tests on 74 crystals, none a known magnet or with a U, 83 quadrupole couplings lay typically 10% from the measured ones, but small ones can be far off, and in four salts with nearly degenerate d orbitals Fe's Mössbauer splittings were mostly 1.6 to 3 times too large."}, "notes": ["The gradients are for atoms at rest. Vzz is the tensor's principal value of largest size. A coupling is the size of eQVzz/h, for the isotope's tabulated quadrupole moment Q (Stone, IAEA, INDC(NDS)-0833, 2021). A site's number counts its element's sites in the structure's order.", "Spin–orbit coupling is left out, which can move the gradients at and beside W. In our tests it moved some heavy elements' by next to nothing, and Bi's in Bi₂Se₃ by over half.", "We haven't compared a gradient at W with measurement, so the known error doesn't cover it.", "The gradients are those of the magnetic state, whose order, uneven filling of the orbitals or slight distortion can give a site a gradient or an asymmetry that the structure's symmetry forbids. Where it makes a site's atoms differ, the largest is given. An NQR line leaves out the hyperfine field of that order, which would split it.", "The remaining notes are on the crystal's structure and ground state.", "r²SCAN puts the magnetic metals Cr, Fe and Co too low in energy beside many of their compounds, so one that has been made can seem unstable, most of all where that element is among its competing phases.", "r²SCAN can give a metal moments that are too large, or that the real one lacks, and can choose the wrong order."], "caution": "Some of these results are doubtful; see the notes after them.", "structure": {"cell": {"a": 2.887, "c": 7.256}, "sites": [["W", "1a", 0, 0, 0], ["Fe", "1d", "1/3", "2/3", 0.5], ["B", "2g", 0, 0, 0.31], ["B", "2h", "1/3", "2/3", 0.2202]], "relaxed_in": "r²SCAN", "starting_structure": "a guess, made by putting other elements into another crystal's structure, and relaxing or resizing it with learned potentials"}, "values": {"sites": {"W": {"Vzz_1e21_V_per_m2": -23.1, "asymmetry": 0.0}, "Fe": {"Vzz_1e21_V_per_m2": -9.11, "asymmetry": 0.0}, "B1": {"Vzz_1e21_V_per_m2": -0.26, "asymmetry": 0.0, "Vzz_axis": "along c", "isotope": "11B", "quadrupole_coupling_size_MHz": 0.258, "highest_NQR_line_MHz": 0.129}, "B2": {"Vzz_1e21_V_per_m2": -0.43, "asymmetry": 0.0, "Vzz_axis": "along c", "isotope": "11B", "quadrupole_coupling_size_MHz": 0.422, "highest_NQR_line_MHz": 0.211}}}, "ground_state": {"method": "r²SCAN", "program": "dft", "energy_above_hull_meV_per_atom": 113, "magnetic_order": "antiferromagnetic"}, "notes_on_the_results": {"notes": ["By Löwdin's projections, B1's p orbital along the axis of Vzz holds 0.92 electrons, and the two across it 0.80 each on average; B2's p orbital along the axis of Vzz holds 0.98 electrons, and the two across it 0.81 each on average. These counts move charge from anions to cations, so they compare only between sites with like neighbours, and to about 0.03 electron. In our tests an imbalance of under 0.2 electron followed the gradient poorly.", "At W and Fe, a coarser mesh of k-points may change the gradient by up to a quarter, or by 0.04 × 10²¹ V/m² where it is small."]}, "run_times": {"this_property": ["r²SCAN single point with electric field gradients, 2 runs (12 atoms, spin-polarised): 17 s (1,156 k-points) and 26 s (2,420 k-points) on 16 vCPUs (AMD EPYC).", "r²SCAN single point (12 atoms, 1,156 k-points, spin-polarised): 20 s on 16 vCPUs (AMD EPYC).", "Together these used 17 vCPU-minutes."]}}